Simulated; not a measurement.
{"formula": "Eu3Rh", "space_group": "Pnma", "property": "plasma frequency and Fermi velocity", "method": {"name": "r²SCAN", "program": "The DFT code and BoltzTraP2 26.3.1", "known_error": "In our tests on 28 metals, its plasma frequencies missed the measured ones by 13% in the median and were mostly too high, most of all in the magnets Fe and FeSn, at 1.7 and 2.6 times the measured."}, "notes": ["BoltzTraP2 interpolated the bands from 200 irreducible k-points. The sums over the Fermi surface are at 300 K, without spin–orbit coupling. The plasma frequency is Drude's, unscreened. All electrons are taken to have one mean free path λ, which isn't calculated. Correlations that make electrons heavier are left out.", "These are the figures of the magnetic order that is given, and can change much with that order.", "The remaining notes are on the crystal's structure and ground state.", "r²SCAN puts Eu's filled 4f levels too high, which narrows the gap of a compound of divalent Eu or closes it, and its volume can be 5% too small.", "r²SCAN can choose the wrong magnetic order in a metal."], "values": {"plasma_frequency_eV": 1.57, "rms_fermi_velocity_1e5_m_per_s": 1.89, "resistivity_times_mean_free_path_1e-16_ohm_m2": 44.1, "lowest_plasma_frequency_eV": 1.38, "highest_plasma_frequency_eV": 1.79, "resistivity_times_mean_free_path_along_best_axis_1e-16_ohm_m2": 37.2, "resistivity_times_mean_free_path_along_worst_axis_1e-16_ohm_m2": 50.1, "spin_polarisation_of_current_percent": -37}, "structure": {"cell": {"a": 7.673, "b": 9.713, "c": 6.621}, "sites": [["Eu", "4c", 0.0435, 0.25, 0.1429], ["Eu", "8d", 0.1715, 0.0672, 0.6642], ["Rh", "4c", 0.3805, 0.25, 0.9588]], "relaxed_in": "r²SCAN", "starting_structure": "a calculated one from the Materials Project"}, "ground_state": {"method": "r²SCAN", "program": "dft", "energy_above_hull_meV_per_atom": 0, "magnetic_order": "ferromagnetic"}, "notes_on_the_results": {"notes": ["The plasma frequency is 1.79 eV along c, 1.52 along a and 1.38 along b, with a root mean square of 1.57.", "The resistivity times λ is 37.2 × 10⁻¹⁶ Ω m² along c, 47.4 along a and 50.1 along b, with a harmonic mean of 44.1.", "The mean plasma frequency is 0.88 eV for the majority spin and 1.30 eV for the minority spin, which add in squares. In these sums the two spins have 0.53 and 0.28 states per eV and atom, with root-mean-square velocities of 1.32 and 2.65 × 10⁵ m/s. With one relaxation time, the current's spin polarisation is 37%, in favour of the minority spin."]}, "run_times": {"this_property": ["r²SCAN single point with band energies, 8 runs (16 atoms, 180 k-points, spin-polarised): from 60 s (bands at 36 k-points) to 2.4 min (bands at 160 k-points) on 16 vCPUs (AMD EPYC), summing to 14 min.", "BoltzTraP2, band interpolation and Boltzmann transport, 3 runs (16 atoms): from 9 s (80 bands, 36 irreducible k-points) to 9 s (81 bands, 200 irreducible k-points) on 4 vCPUs (AMD EPYC), summing to 27 s.", "Together these used 3.7 vCPU-hours."]}}